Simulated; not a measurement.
{"material": "amorphous SiO₂/largely crystalline HfO₂ with an oxide layer of 50% Gd and 50% Ta", "family": "dipole layers between amorphous silica and largely crystalline hafnia", "design": {"dopant": "Gd", "codopant": "Ta", "share": 50}, "added_cations_1e14_per_cm2": {"Gd": 3.63, "Ta": 3.63}, "method": "Learned potentials made this structure. NEP89 quenched the two films, and PET-MAD relaxed them, and then, with every mass set to 25 u, melted the middle of the stack at 5000 K, held it at 3200 K for 4.5 ps, cooled it to 1400 K in 9 ps and then to 100 K, and relaxed it. r²SCAN in VASP at 420 eV (PAW, Γ point, dipole correction) then relaxed it for up to 12 steps, towards 0.12 eV/Å. Atoms tagged 0 stayed where the potentials put them, and those tagged 2 moved as one body. A threshold shift is the vacuum step of a blank, which is the same stack with a layer of HfO₂, less this stack's. The learned potential is poor for open 4f shells, so it melted Y in place of Gd, and only the DFT relaxation tells the two apart. There Gd is trivalent, with its 4f electrons held in the core, so their levels are left out of the gap. Our DFT code has no PAW file of Eu, Gd or Yb with 4f in the core, so VASP calculated these cells. The undoped ones are our DFT code's.", "check_against_measurements": "This method missed its check: for six elements, differences between mean shifts were 0.32 V off, where 0.25 was allowed and predicting no change gives 0.44. That supports a large change's direction, and not its size. The other quantities are unchecked. Measured with Gd alone, in other stacks: about −0.35 V from a cap of unknown dose, though +0.11 V without the gate's silicon overlayer (Caraveo-Frescas et al., Applied Physics Letters, 2012).", "limits": "There is no silicon channel, gate metal or fixed charge, and the layer was put at the interface by hand. The potentials have no explicit long-range electrostatics. PET-MAD's energies favour large dipoles more than r²SCAN's do, so it probably exaggerates differences between layers. The slab's free faces can set its gap. The melt's height is fixed by an assumed volume for each oxide, which the added thickness mostly repeats.", "note": "This is one small glass. Its step scatters from glass to glass by 0.6 to 1.2 V, depending on the layer, so only the mean of many is a prediction. A state's shares are of its weight inside VASP's PAW spheres, and another division would give other shares.", "zero_of_the_shifts": "The blank only adds HfO₂ to HfO₂, which should shift nothing, yet its vacuum step lies 0.26 ± 0.05 V from that of the stack with no layer, for an unknown cause. So the zero of these shifts is unsure by about that much, and those from the blank were mostly more negative than the measured ones. This layer's mean shift is negative from the blank and positive from the stack with no layer, so the calculation doesn't show which way it moves a threshold.", "threshold_shift_of_all_cells_V": {"mean": -0.164, "standard_error": 0.07, "cells": 128, "mean_from_the_stack_with_no_layer": 0.1}, "r2SCAN": {"vacuum_step_hafnia_less_silica_eV": -2.039, "slab_gap_eV": 3.705, "highest_filled_state_shares": {"Si": 0.0, "O": 0.95, "Hf": 0.0, "Ta": 0.01, "Gd": 0.04}, "lowest_empty_state_shares": {"Si": 0.0, "O": 0.13, "Hf": 0.1, "Ta": 0.76, "Gd": 0.02}, "threshold_shift_V": 0.244, "largest_force_left_eV_per_angstrom": 0.461, "dopants": {"Gd": {"effective_coordination_number": 5.71, "oxygen_bond_angstrom": 2.315, "share_of_its_oxygens_on_Si": 0.36, "share_of_its_oxygens_on_Hf": 0.45}, "Ta": {"effective_coordination_number": 4.85, "oxygen_bond_angstrom": 1.946, "share_of_its_oxygens_on_Si": 0.18, "share_of_its_oxygens_on_Hf": 0.53}}, "Si_O_Si_bridges": 43, "oxygens_on_one_Si": 10, "O_O_bonds": 0}, "structure_from_the_learned_potentials": {"cell_angstrom": [10.5, 10.5, 29.0], "elements": "Si O O Si O O Si O O O O O O O O O O O Si Si O Si O O O O Si Si O O Si O O Si Si O Si O Si Si O O O O Si Si O O O O O O O Si Si O O O Si Si Si O O Si O O O Si O O O Si O O O O Hf O O O O Hf O O O O Hf O O O O O O Hf O Hf O O Hf O O O O Hf Hf Hf Hf Hf O Hf Hf Hf Hf O Hf Hf Hf O Hf O O O O Hf O Hf O O O O O O O O O O Hf O O Hf O Hf O O Ta O O O Ta O O O Gd O O Ta O O O Gd Ta O O O O O Gd Gd", "tags": "001001101000110110010000100110111011001001111000011011011100100101110101111211211112112222121222212212221121211121221122111221112212122211222112111111111111111111111111", "positions_angstrom": [[9.808, 4.388, 5.823], [6.827, 3.411, 7.617], [7.486, 6.338, 13.557], [0.954, 9.727, 6.271], [6.502, 7.398, 5.275], [2.956, 8.236, 9.148], [3.013, 4.511, 9.009], [2.878, 5.903, 8.179], [8.592, 7.443, 9.635], [0.759, 0.532, 5.285], [5.803, 4.938, 5.827], [9.678, 7.114, 7.279], [4.957, 6.788, 9.698], [2.994, 1.744, 11.504], [9.866, 4.404, 7.438], [0.564, 8.005, 10.383], [7.74, 2.407, 11.785], [4.779, 7.23, 7.112], [6.358, 0.833, 6.259], [6.431, 1.53, 11.275], [8.28, 4.0, 5.429], [10.03, 7.358, 5.716], [0.396, 3.266, 5.331], [7.738, 0.859, 7.158], [6.098, 4.539, 10.076], [0.888, 8.255, 5.59], [6.811, 3.658, 6.021], [9.034, 5.846, 13.438], [9.546, 6.5, 12.027], [4.859, 0.7, 6.975], [0.019, 4.239, 8.898], [2.277, 9.867, 11.01], [3.347, 2.653, 13.963], [3.263, 0.778, 7.409], [5.831, 3.396, 8.935], [2.685, 7.539, 11.904], [3.914, 7.117, 8.455], [10.159, 9.804, 7.293], [3.826, 1.563, 12.908], [6.037, 6.415, 6.47], [4.265, 3.652, 8.436], [10.25, 1.576, 11.788], [6.034, 2.01, 9.766], [1.587, 3.796, 8.859], [2.158, 8.304, 10.599], [0.844, 1.93, 6.136], [7.196, 6.24, 7.629], [6.655, 10.052, 5.278], [10.175, 5.834, 5.149], [3.473, 4.83, 10.554], [9.714, 3.139, 9.76], [2.39, 1.992, 6.699], [10.431, 5.592, 9.736], [2.476, 0.798, 10.317], [7.415, 8.677, 5.672], [8.439, 1.869, 16.249], [5.382, 1.93, 12.493], [3.423, 0.824, 9.012], [9.21, 0.554, 7.804], [8.287, 7.394, 8.047], [10.117, 1.634, 10.162], [6.299, 2.237, 5.414], [8.869, 8.301, 5.028], [9.897, 6.902, 10.488], [10.222, 1.77, 7.335], [5.231, 5.745, 12.305], [6.616, 10.462, 11.482], [4.958, 5.521, 10.719], [7.6, 8.695, 7.314], [9.084, 0.614, 9.424], [2.43, 9.941, 6.939], [5.886, 6.531, 13.589], [7.646, 2.06, 18.816], [9.673, 5.708, 20.021], [1.609, 5.201, 18.122], [6.213, 9.104, 23.961], [8.568, 4.019, 18.724], [4.63, 6.263, 18.462], [2.715, 9.107, 23.963], [4.192, 4.34, 16.852], [9.75, 9.761, 16.602], [1.044, 6.447, 19.541], [4.092, 9.164, 18.555], [4.46, 6.701, 21.959], [5.839, 0.684, 15.659], [5.887, 8.378, 16.534], [4.458, 2.704, 23.535], [9.711, 6.665, 23.92], [0.961, 9.426, 22.15], [2.711, 3.852, 23.972], [7.59, 6.71, 17.603], [6.209, 1.411, 23.906], [4.929, 3.355, 19.615], [2.712, 0.041, 22.429], [0.954, 1.456, 21.95], [6.213, 0.042, 22.433], [4.457, 1.451, 21.949], [1.162, 0.444, 18.044], [9.713, 0.046, 22.436], [9.713, 9.109, 23.968], [1.339, 4.072, 15.684], [4.462, 9.424, 22.144], [7.962, 1.455, 21.954], [4.463, 7.958, 23.539], [0.959, 1.426, 19.802], [7.904, 0.159, 19.62], [0.959, 2.704, 23.54], [3.457, 4.357, 18.73], [6.206, 3.852, 23.962], [4.359, 1.507, 19.83], [7.799, 6.969, 19.794], [0.673, 5.896, 16.196], [7.964, 7.958, 23.54], [6.126, 7.871, 20.214], [6.21, 5.292, 22.439], [2.71, 5.293, 22.445], [4.223, 7.524, 19.941], [2.705, 0.339, 20.356], [0.962, 7.96, 23.545], [9.71, 1.413, 23.91], [2.83, 5.648, 20.318], [2.183, 8.131, 19.716], [6.816, 3.829, 17.159], [9.712, 5.295, 22.446], [7.965, 6.704, 21.958], [7.97, 8.649, 16.926], [9.781, 0.277, 20.337], [9.849, 6.327, 14.745], [7.962, 4.178, 22.153], [7.966, 9.426, 22.147], [8.042, 9.02, 14.891], [2.712, 6.665, 23.916], [7.125, 5.108, 19.681], [2.707, 1.41, 23.901], [0.961, 4.179, 22.158], [6.215, 6.662, 23.91], [5.876, 5.62, 16.964], [8.52, 8.735, 19.02], [4.457, 4.175, 22.148], [7.96, 2.706, 23.54], [9.709, 3.855, 23.972], [1.964, 9.164, 17.935], [6.069, 0.267, 20.356], [0.958, 6.706, 21.962], [9.109, 2.279, 13.083], [10.363, 1.567, 14.576], [7.116, 10.362, 17.694], [3.903, 0.009, 13.447], [9.66, 10.175, 14.789], [4.906, 1.144, 17.899], [2.529, 2.636, 19.233], [5.406, 5.74, 14.978], [2.728, 8.528, 13.807], [9.144, 4.179, 13.42], [1.076, 1.242, 9.672], [4.866, 9.899, 16.906], [8.213, 0.718, 13.714], [2.259, 6.589, 15.138], [0.571, 9.282, 14.066], [3.31, 4.553, 14.843], [6.81, 1.852, 17.008], [0.72, 7.546, 17.693], [3.139, 9.495, 16.218], [10.192, 2.787, 19.001], [5.279, 8.018, 13.652], [9.579, 4.544, 17.116], [0.108, 2.589, 16.628], [6.221, 10.041, 13.547]]}, "structure_after_r2SCAN": {"cell_angstrom": [10.5, 10.5, 29.0], "elements": "Si O O Si O O Si O O O O O O O O O O O Si Si O Si O O O O Si Si O O Si O O Si Si O Si O Si Si O O O O Si Si O O O O O O O Si Si O O O Si Si Si O O Si O O O Si O O O Si O O O O Hf O O O O Hf O O O O Hf O O O O O O Hf O Hf O O Hf O O O O Hf Hf Hf Hf Hf O Hf Hf Hf Hf O Hf Hf Hf O Hf O O O O Hf O Hf O O O O O O O O O O Hf O O Hf O Hf O O Ta O O O Ta O O O Gd O O Ta O O O Gd Ta O O O O O Gd Gd", "tags": "001001101000110110010000100110111011001001111000011011011100100101110101111211211112112222121222212212221121211121221122111221112212122211222112111111111111111111111111", "positions_angstrom": [[9.808, 4.388, 5.823], [6.827, 3.411, 7.617], [7.358, 6.619, 13.102], [0.954, 9.727, 6.271], [6.502, 7.398, 5.275], [2.996, 8.303, 9.037], [2.986, 4.487, 8.967], [2.878, 5.903, 8.179], [8.575, 7.494, 9.616], [0.759, 0.532, 5.285], [5.803, 4.938, 5.827], [9.678, 7.114, 7.279], [4.898, 6.778, 9.725], [2.912, 1.756, 11.588], [9.866, 4.404, 7.438], [0.578, 8.192, 10.101], [7.666, 2.628, 11.654], [4.779, 7.23, 7.112], [6.358, 0.833, 6.259], [6.476, 1.596, 11.124], [8.28, 4.0, 5.429], [10.03, 7.358, 5.716], [0.396, 3.266, 5.331], [7.738, 0.859, 7.158], [6.054, 4.536, 10.085], [0.888, 8.255, 5.59], [6.811, 3.658, 6.021], [8.918, 6.177, 13.186], [9.658, 6.779, 11.888], [4.859, 0.7, 6.975], [0.032, 4.294, 8.879], [2.461, 9.832, 11.024], [3.453, 2.942, 13.903], [3.263, 0.778, 7.409], [5.825, 3.425, 8.902], [2.547, 7.416, 11.696], [3.914, 7.117, 8.455], [10.159, 9.804, 7.293], [3.858, 1.782, 12.922], [6.037, 6.415, 6.47], [4.265, 3.652, 8.436], [10.155, 1.815, 11.788], [6.015, 2.005, 9.638], [1.571, 3.773, 8.804], [2.162, 8.322, 10.445], [0.844, 1.93, 6.136], [7.196, 6.24, 7.629], [6.655, 10.052, 5.278], [10.175, 5.834, 5.149], [3.409, 4.765, 10.526], [9.711, 3.202, 9.717], [2.39, 1.992, 6.699], [10.506, 5.677, 9.677], [2.486, 0.82, 10.354], [7.415, 8.677, 5.672], [8.291, 2.721, 15.326], [5.37, 1.92, 12.316], [3.39, 0.876, 9.023], [9.21, 0.554, 7.804], [8.287, 7.394, 8.047], [10.085, 1.703, 10.173], [6.299, 2.237, 5.414], [8.869, 8.301, 5.028], [9.973, 7.044, 10.341], [10.222, 1.77, 7.335], [5.032, 5.707, 12.302], [6.725, 10.539, 11.281], [4.873, 5.484, 10.702], [7.6, 8.695, 7.314], [9.073, 0.667, 9.425], [2.43, 9.941, 6.939], [5.779, 6.785, 13.313], [7.531, 2.7, 18.234], [9.284, 6.359, 19.547], [1.276, 5.742, 17.706], [5.853, 9.89, 23.372], [8.351, 4.643, 18.244], [4.253, 6.889, 18.014], [2.355, 9.893, 23.374], [3.936, 4.896, 16.48], [9.844, 10.054, 16.14], [0.678, 7.093, 19.045], [3.666, 9.784, 17.765], [4.099, 7.487, 21.37], [5.723, 1.45, 15.072], [5.649, 9.437, 15.863], [4.098, 3.49, 22.946], [9.351, 7.451, 23.331], [0.601, 10.212, 21.561], [2.351, 4.638, 23.384], [7.146, 7.486, 17.068], [5.849, 2.197, 23.317], [4.636, 3.994, 19.09], [2.352, 0.827, 21.841], [0.594, 2.242, 21.361], [5.853, 0.828, 21.844], [4.097, 2.237, 21.36], [0.787, 1.145, 17.505], [9.352, 0.832, 21.847], [9.353, 9.895, 23.379], [1.18, 4.562, 15.219], [4.102, 10.21, 21.555], [7.602, 2.241, 21.365], [4.103, 8.744, 22.951], [0.683, 2.082, 19.274], [7.629, 0.846, 19.068], [0.599, 3.49, 22.951], [3.11, 5.009, 18.293], [5.846, 4.638, 23.374], [4.072, 2.15, 19.192], [7.444, 7.664, 19.229], [0.488, 6.368, 15.822], [7.604, 8.744, 22.951], [5.768, 8.565, 19.579], [5.85, 6.078, 21.85], [2.35, 6.079, 21.856], [3.845, 8.328, 19.256], [2.419, 1.011, 19.8], [0.602, 8.746, 22.956], [9.349, 2.199, 23.322], [2.46, 6.353, 19.8], [1.778, 8.808, 19.092], [6.672, 4.374, 16.646], [9.351, 6.081, 21.857], [7.605, 7.49, 21.369], [7.784, 9.259, 16.459], [9.468, 0.982, 19.777], [9.608, 6.796, 14.482], [7.602, 4.964, 21.564], [7.605, 10.212, 21.558], [8.074, 9.231, 14.499], [2.352, 7.451, 23.327], [6.756, 5.816, 18.904], [2.347, 2.196, 23.312], [0.6, 4.965, 21.569], [5.854, 7.448, 23.322], [5.647, 6.048, 16.78], [8.253, 9.367, 18.537], [4.097, 4.961, 21.559], [7.6, 3.492, 22.951], [9.349, 4.641, 23.383], [1.377, 9.768, 17.283], [5.764, 0.996, 19.755], [0.597, 7.492, 21.373], [8.972, 2.607, 13.029], [10.397, 1.776, 14.324], [7.296, 11.131, 17.049], [3.922, 0.307, 13.721], [9.716, 10.412, 14.289], [4.626, 1.714, 17.256], [2.254, 3.229, 18.603], [5.335, 6.246, 14.789], [2.617, 8.78, 13.45], [9.069, 4.536, 13.19], [1.042, 1.189, 9.779], [4.307, 10.689, 16.066], [8.188, 0.905, 13.46], [2.118, 7.074, 14.83], [0.47, 9.494, 13.377], [3.198, 5.032, 14.409], [6.767, 2.44, 16.328], [0.296, 7.983, 17.222], [2.468, 10.027, 15.632], [9.988, 3.508, 18.624], [5.121, 8.238, 13.127], [9.36, 5.115, 16.672], [-0.028, 3.099, 16.231], [6.242, 10.179, 13.35]]}, "run_times": ["melt and quench of 2 cells with the learned potential PET-MAD, 64 runs (168 atoms): 2,312 to 5,656 s each on 4 vCPUs (AMD EPYC, Intel Xeon).", "r²SCAN relaxation in VASP, 128 runs (168 atoms): 1,260 to 5,704 s each on 16 vCPUs (AMD EPYC, Intel Xeon).", "HSE06 single point in VASP, 4 runs (168 atoms): 2,047 to 4,325 s each on 16 vCPUs (AMD EPYC)."]}